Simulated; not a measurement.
{"reaction": "TeCl(OEt) → TeCl + OEt", "what": "Loss of OEt from chloro(ethoxo)tellurium as a radical, in the gas", "ligands": {"OEt": "ethoxo"}, "about": "Each species is calculated as one uncharged molecule in vacuum, in its lowest form found, whatever its form in a real solid, liquid or vapour. Molecules are chosen to fill series, and some have never been made.", "series": ["Loss of OEt from MCl(OEt) as a radical, in the gas", "Loss of X from TeClX as a radical, in the gas", "Loss of OEt from Te(OEt)Z as a radical, in the gas"], "method": {"program": "The DFT code, in Gaussian basis sets, with all electrons and scalar relativity (X2C).", "structures": "Shapes, conformers and spins were searched with the learned potential OrbMol-v2. The lowest few of each spin were then relaxed in PBE0-D3(BJ), which also gave the harmonic vibrations. That used x2c-TZVPPall on C and H, and the energies' basis on other atoms.", "energies": "Single points on those structures, each with a search for lower electronic states, in x2c-TZVPPall (quadruple zeta from K on) with added diffuse functions, and with no counterpoise correction. Open shells are unrestricted, and so is a singlet where that lowers it. Each species has the spin that is lowest in ωB97M-V, which is the main method. ωB97M(2) is a double hybrid.", "CCSD(T)": "On restricted Hartree–Fock orbitals, in x2c-TZVPPall, plus MP2's change on going to x2c-QZVPPall with added diffuse functions. Hf to Hg instead have cc-pwCVTZ-PP and cc-pwCVQZ-PP, with core potentials. The valence is correlated, with any shells just under it, and the rest is frozen. It isn't extrapolated to a complete basis.", "thermal_terms": "An ideal gas at 1 bar, of rigid rotors with PBE0-D3(BJ)'s unscaled harmonic vibrations. The entropy of modes under about 100 cm⁻¹ is damped by Grimme's formula. Only one conformer counts, so entropies and free energies of floppy molecules are rough. All the methods share these terms, and the spin–orbit shift.", "charges_and_bond_orders": "Intrinsic charges and spin populations come from the DFT code's own form of intrinsic atomic orbitals, and bond orders are Wiberg–Mayer indices in similar orbitals.", "spin_orbit_coupling": "Its shift is that of self-consistent two-component PBE0, in a triple-zeta basis with spin–orbit core potentials on heavy atoms. A light degenerate radical has its first-order lowering instead, and a free F, Cl or Br atom has its hydride's shift plus that lowering (an atom's from the DFT code's built-in PBE atom)."}, "check_against_measurements": "This reaction counts as unchecked, as the check had too few cases like it. On 36 measured main-group bond enthalpies (nearly all to H, halogens or alkyls, and none of them to Ga or In), ωB97M-V is off by a mean of 10 kJ/mol (3.1%), and passes the marks that were set beforehand.", "check_of_the_search": "Of 139 random reactions that were searched again, with 2.5 times the effort and other random starts, 0 of 263 species and 2 of 32 saddles came out over 4 kJ/mol lower. The largest fall in a barrier was 41 kJ/mol (13%). The reaction enthalpies moved by a mean of 0.1 kJ/mol (0.04%). That leaves out 1 whose repeat hadn't ended.", "doubts": ["TeCl has a degenerate ground state, whose spin–orbit lowering (about 22 kJ/mol to first order) is treated only roughly, and may be missed in part or wholly. Every method shares that error."], "products_less_reactants": {"enthalpy_at_298_K_kJ_per_mol": {"ωB97M-V": 211.6, "PBE0-D3(BJ)": 205.3, "r²SCAN-D4": 203.3, "ωB97M(2)": 227.8, "CCSD(T)": 226.4}, "agreement": "The 5 values agree on its sign. They span 24 kJ/mol, or 12% of ωB97M-V's.", "its_parts_kJ_per_mol": {"ωB97M-V electronic energy": 249.2, "spin–orbit shift": -24.7, "PBE0-D3(BJ) zero-point energy": -15.4, "heating to 298 K": 2.5}, "PBE0-D3(BJ)_entropy_at_298_K_J_per_mol_K": 162, "ωB97M-V_Gibbs_energy_at_1_bar_kJ_per_mol": {"298 K": 163, "500 K": 129, "700 K": 95}, "D3(BJ)_dispersion's_part_of_PBE0's_value_kJ_per_mol": 8.9}, "the_broken_bond_in_PBE0-D3(BJ)": {"ligand": "OEt", "distances_Å": {"Te–O": 1.931}, "bond_order": 0.86, "relaxed_force_constant_N_per_m": 344, "ligand's_intrinsic_charge_e": -0.38, "ligand's_Bader_charge_e": -0.53, "electronic_energy_to_part_the_unrelaxed_fragments_kJ_per_mol": 254, "their_relaxation_afterwards_kJ_per_mol": {"the rest": -1, "the ligand": -12}}, "ceilings_on_the_rate": {"method": "A rough ceiling, as no path was searched: the equilibrium constant, times the rate at which the two products would rejoin if every collision of hard spheres 5 Å across did so, and at most kT/h. A barrier to rejoining, a change of spin or the need to line up makes the real rate lower, perhaps by powers of ten. It's the forward rate alone, in the high-pressure limit, so a small molecule at a reactor's pressure can be far slower, and a surface far faster. The rates aren't checked against measurements, and an error of 10 kJ/mol changes one 8-fold at 300 °C. The methods share their entropies, whose error can be tenfold too, and isn't in the spread.", "200 °C": {"log10_of_the_rate_per_s": {"ωB97M-V": -4.9, "PBE0-D3(BJ)": -4.2, "r²SCAN-D4": -4.0, "ωB97M(2)": -6.7, "CCSD(T)": -6.6}, "spread_across_methods_in_powers_of_ten": 2.7, "in_ωB97M-V": {"set_by": "the products' parting", "ΔH_kJ_per_mol": 211, "log10_of_the_prefactor_of_exp(−ΔH/RT)_per_s": 18.4}}, "300 °C": {"log10_of_the_rate_per_s": {"ωB97M-V": -0.8, "PBE0-D3(BJ)": -0.3, "r²SCAN-D4": -0.1, "ωB97M(2)": -2.3, "CCSD(T)": -2.2}, "spread_across_methods_in_powers_of_ten": 2.2, "in_ωB97M-V": {"set_by": "the products' parting", "ΔH_kJ_per_mol": 211, "log10_of_the_prefactor_of_exp(−ΔH/RT)_per_s": 18.3}}, "400 °C": {"log10_of_the_rate_per_s": {"ωB97M-V": 2.0, "PBE0-D3(BJ)": 2.5, "r²SCAN-D4": 2.7, "ωB97M(2)": 0.8, "CCSD(T)": 0.9}, "spread_across_methods_in_powers_of_ten": 1.9, "in_ωB97M-V": {"set_by": "the products' parting", "ΔH_kJ_per_mol": 210, "log10_of_the_prefactor_of_exp(−ΔH/RT)_per_s": 18.3}}}, "species": [{"species": "TeCl(OEt)", "name": "chloro(ethoxo)tellurium", "formula": "C2H5ClOTe", "spin": "singlet", "starts_relaxed": {"by the learned potential": 32, "by DFT, until clearly higher": 3}, "in_PBE0-D3(BJ)": {"bonds_to_the_centre": [{"ligand": "Cl", "count": 1, "distances_Å": {"Te–Cl": 2.337}, "bond_order": 0.86, "relaxed_force_constant_N_per_m": 221, "ligand's_intrinsic_charge_e": -0.34}, {"ligand": "OEt", "count": 1, "distances_Å": {"Te–O": 1.931}, "bond_order": 0.86, "relaxed_force_constant_N_per_m": 344, "ligand's_intrinsic_charge_e": -0.38}], "angles_degrees": {"Cl–Te–O": [98]}, "centre's_charge_e": {"intrinsic": 0.72, "Bader": 1.01}, "dipole_moment_D": 2.0, "highest_filled_level_eV": -6.31, "orbital_gap_eV": 4.1, "zero_point_energy_kJ_per_mol": 186.9, "entropy_at_298_K_J_per_mol_K": 370, "strongest_harmonic_infrared_bands_[cm⁻¹,km/mol]": [[369, 41], [660, 40], [916, 42], [1076, 129], [1127, 33]], "atoms_Å": "Te 0.000 0.000 0.000; Cl 1.470 -1.605 0.852; C -1.831 -2.511 -2.830; C -0.700 -1.735 -2.206; O -1.172 -1.188 -0.973; H -2.681 -1.861 -3.037; H -1.500 -2.957 -3.771; H -2.160 -3.312 -2.167; H 0.156 -2.388 -2.007; H -0.362 -0.928 -2.866"}}, {"species": "TeCl", "name": "tellurium monochloride", "formula": "ClTe", "spin": "doublet", "⟨S²⟩_in_ωB97M-V": 0.753, "starts_relaxed": {"by the learned potential": 8, "by DFT, until clearly higher": 1}, "in_PBE0-D3(BJ)": {"bonds_to_the_centre": [{"ligand": "Cl", "count": 1, "distances_Å": {"Te–Cl": 2.31}, "bond_order": 1.04, "relaxed_force_constant_N_per_m": 254, "ligand's_intrinsic_charge_e": -0.27}], "centre's_charge_e": {"intrinsic": 0.27, "Bader": 0.44}, "centre's_intrinsic_spin_population": 0.92, "dipole_moment_D": 1.35, "highest_filled_level_eV": -6.43, "orbital_gap_eV": 2.1, "zero_point_energy_kJ_per_mol": 2.4, "entropy_at_298_K_J_per_mol_K": 253, "strongest_harmonic_infrared_bands_[cm⁻¹,km/mol]": [[394, 27]], "atoms_Å": "Te 0.000 0.000 0.000; Cl -0.025 -2.109 0.943"}}, {"species": "OEt", "name": "ethoxyl radical", "formula": "C2H5O", "smiles": "CC[O]", "spin": "doublet", "⟨S²⟩_in_ωB97M-V": 0.754}], "run_times": ["search over shapes, conformers and spins, with the learned potential OrbMol-v2, 3 runs (2 to 10 atoms): 8 to 48 s each on 4 vCPUs (AMD EPYC).", "PBE0-D3(BJ) relaxations and vibrations, in the DFT code, 3 runs (2 to 10 atoms): 45 to 244 s each on 4 vCPUs (AMD EPYC).", "single points in four functionals, with PBE0's charges and bond orders, in the DFT code, 3 runs (2 to 10 atoms): 31 to 179 s each on 4 vCPUs (AMD EPYC).", "PBE0 single points without and with spin–orbit coupling, in the DFT code, 3 runs (2 to 10 atoms): 13 to 19 s each on 4 vCPUs (AMD EPYC).", "CCSD(T) in a triple-zeta basis, and MP2 in a quadruple-zeta one, in the DFT code (10 atoms): 47 s on 16 vCPUs (AMD EPYC).", "CCSD(T) in a triple-zeta basis, and MP2 in a quadruple-zeta one, in the DFT code (2 atoms): 16 s on 4 vCPUs (AMD EPYC).", "CCSD(T) in a triple-zeta basis, and MP2 in a quadruple-zeta one, in the DFT code (8 atoms): 27 s on 8 vCPUs (AMD EPYC).", "PBE0-D3(BJ) single points of the two unrelaxed fragments, in the DFT code (2 atoms): 14 s on 4 vCPUs (AMD EPYC)."]}